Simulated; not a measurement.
{"formula": "CdCrF6", "space_group": "R-3", "property": "Bader charges", "method": {"name": "r²SCAN+U (U = 1 eV on Cr), with Bader's analysis of the density", "program": "our DFT code", "known_error": "In our tests on over 100 crystals, our DFT code's and VASP's mean charges of an element differed by 0.01 e in the median, and by about 0.3 e at most, in perchlorates, where our DFT code's match a calculation with all the electrons."}, "notes": ["A Bader charge is not an oxidation state: in a salt it's usually smaller, and in an alloy it also counts how the atoms share the space.", "Our own script averages the atoms' charges, and gives any maximum of the density on a bond between two like atoms of a non-metal or metalloid to those atoms.", "The remaining notes are on the crystal's structure and ground state.", "In our tests on five chlorides and bromides, the gap in r²SCAN with a U was up to 1.5 eV too narrow. We have tested no fluoride, whose gap may be several eV too narrow.", "r²SCAN+U can choose the wrong magnetic order, or give one to a crystal that really has none."], "caution": "The crystal's structure or ground state is in some doubt; see the notes after the results.", "structure": {"cell": {"a": 5.117, "c": 14.096}, "sites": [["Cd", "3a", 0, 0, 0], ["Cr", "3b", 0, 0, 0.5], ["F", "18f", -0.0015, 0.2898, 0.4247]], "relaxed_in": "r²SCAN+U (U = 1 eV on Cr)", "starting_structure": "a measured one from the Crystallography Open Database"}, "values": {"mean_charges_e": {"Cd": 1.58, "Cr": 2.35, "F": -0.66}, "mean_basin_volumes_Å3": {"Cd": 14.3, "Cr": 6.3, "F": 14.3}}, "ground_state": {"method": "r²SCAN+U", "program": "our DFT code", "energy_above_hull_meV_per_atom": 0, "magnetic_order": "ferromagnetic", "kind_of_order_is_decided_in_this_method": false}, "notes_on_the_results": {"notes": ["The remaining notes are on the crystal's structure and ground state.", "The magnetic order is undecided, since the lowest states are too close to rank with confidence.", "The gap depends on the order: in r²SCAN+U and on the same k-points, another state, with opposed spins and no net moment, has a gap that is 0.11 eV wider."]}, "run_times": {"this_property": ["Our DFT code, r²SCAN+U single point with Bader charges (8 atoms, 8×8×8 k-mesh, spin-polarised): 11 s on 16 vCPUs (AMD EPYC)."]}}